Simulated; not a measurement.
{"formula": "NiAu2Sn4", "space_group": "C2/m", "property": "relaxed structure and formation energy", "method": {"name": "r²SCAN", "program": "dft", "known_error": "On alloys and other crystals with few anions or none in our tests, it missed measured formation enthalpies by 0.05 eV per atom and volumes by 1.5% on average. Its competing phases and elements may have used any of our builds. Put on one zero, their energies agreed within 0.13 meV per atom in nine of ten, but about one magnetic run in fifty ended in another state."}, "notes": ["A learned potential took the relaxation's first steps, and DFT finished it. No distortion of lower symmetry was looked for, except any that an order of spins or orbitals brings, so the crystal may be unstable against one.", "The values with spin–orbit coupling rest on a further run, with no atom moved. All the others leave it out.", "The hull is built from a list of measured and predicted phases of these elements, in the same method. Most of those were relaxed by a learned potential and then loosely by DFT, which in a few left the potential's cell as it was.", "In our tests the cohesive energies of 22 transition metals missed by 0.4 eV per atom on average, and a compound carries its elements' errors in proportion.", "The states at the Fermi level are averaged over about 0.1 eV.", "A label such as Sn1 counts that element's sites, in the structure's order.", "The formation energy is relative to ferromagnetic fcc Ni, fcc Au and grey Sn.", "Our list of phases has no other structure of this formula, so none was compared.", "r²SCAN puts grey tin, the reference for Sn, about 0.1 eV per atom too far below white tin, the metal (against the real difference in Mehl et al., arXiv:2010.07168). So a metal's formation energy can be about 0.1 eV too high for each Sn atom, as our fit to measured intermetallics also finds, with a wide scatter. That changes its energy above the hull only where elemental Sn is a competing phase."], "structure": {"cell": {"a": 12.749, "b": 4.13, "c": 6.811, "beta": 121.57}, "sites": [["Ni", "2a", 0, 0, 0], ["Au", "4i", 0.2547, 0, 0.2622], ["Sn", "4i", 0.1026, 0, 0.4479], ["Sn", "4i", 0.3895, 0, 0.0497]], "relaxed_in": "r²SCAN", "before_relaxation": {"source": "a calculated one from the Alexandria database", "space_group": "C2/m", "cell": {"a": 12.944, "b": 4.171, "c": 6.911, "beta": 121.75}, "sites": [["Ni", "2a", 0, 0, 0], ["Au", "4i", 0.255, 0, 0.2624], ["Sn", "4i", 0.1034, 0, 0.4474], ["Sn", "4i", 0.3895, 0, 0.0508]]}}, "values": {"formation_energy_eV_per_atom": -0.146, "energy_above_hull_meV_per_atom": 7, "cohesive_energy_eV_per_atom": 3.65, "band_gap_eV": 0.0, "states_at_fermi_level_per_eV_per_atom": 0.36, "unenhanced_sommerfeld_coefficient_mJ_per_K2_per_mol_of_atoms": 0.84, "density_g_per_cm3": 10.08, "volume_Å3_per_atom": 21.82, "magnetic_order": "none", "formation_energy_with_spin_orbit_eV_per_atom": -0.155, "band_gap_with_spin_orbit_eV": 0.0, "states_at_fermi_level_with_spin_orbit_per_eV_per_atom": 0.37, "dimensions_of_bonding": 3, "is_polar": false, "nearest_neighbours_Å": {"Ni–Sn": 2.61, "Au–Sn": 2.77}, "neighbours": {"Ni": "6 Sn (2 at 2.61 and 4 at 2.62 Å) and 2 Au at 2.77 Å", "Au": "6 Sn at 2.77 to 2.84 Å and 1 Ni at 2.77 Å", "Sn1": "1 Ni at 2.61 Å, 3 Au (2 at 2.78 and 1 at 2.82 Å) and 3 Sn (1 at 3.05 and 2 at 3.36 Å)", "Sn2": "2 Ni at 2.62 Å, 3 Au (1 at 2.77 and 2 at 2.84 Å) and 3 Sn (1 at 3.22 and 2 at 3.36 Å)"}, "shortest_distances_of_other_pairs_Å": {"Au–Au": 3.9}, "lowest_mixture_of_other_formulas": [{"formula": "NiAuSn2", "space_group": "P-3m1", "share_of_atoms": 0.571, "formation_energy_eV_per_atom": -0.196, "structure_is_from": "the Materials Project"}, {"formula": "Au2Sn3", "space_group": "Pnma", "share_of_atoms": 0.357, "formation_energy_eV_per_atom": -0.115, "structure_is_from": "our own calculations"}, {"formula": "Sn", "share_of_atoms": 0.071}], "energy_above_that_mixture_meV_per_atom": 7}, "notes_on_the_results": {"notes": ["The relaxed crystal is itself among the listed phases, one from Alexandria.", "No lower state came from starting with parallel or opposed spins."]}, "run_times": {"relaxation_and_ground_state": ["The learned potential PET-OMat, first guess at the structure, which DFT may not use (7 atoms): 10 s on 4 vCPUs (AMD EPYC).", "r²SCAN single point, 10 runs (7 atoms): from 10 s (72 k-points, spin-polarised) to 26 s (576 k-points) on 4 vCPUs (AMD EPYC), summing to 2.5 min.", "r²SCAN single point, 5 runs (14 atoms, 120 k-points, spin-polarised, light settings): 13 to 23 s each on 16 vCPUs (AMD EPYC), summing to 90 s.", "r²SCAN relaxation, 2 runs (7 atoms): 13 s (270 k-points, 6 steps) and 21 s (576 k-points, 5 steps) on 16 vCPUs (AMD EPYC).", "r²SCAN single point with band energies (7 atoms, 288 k-points, bands at 422 k-points): 17 s on 16 vCPUs (AMD EPYC).", "r²SCAN single point with density of states (7 atoms, 135 k-points, 1,080-point k-mesh for the density of states): 13 s on 16 vCPUs (AMD EPYC).", "r²SCAN+SOC single point with density of states (7 atoms, 135 k-points, 1,080-point k-mesh for the density of states): 32 s on 16 vCPUs (AMD EPYC).", "Together these used 60 vCPU-minutes."]}}